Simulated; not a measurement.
{"formula": "Sr5In4Bi5", "space_group": "P4nc", "property": "electric field gradients and quadrupole couplings", "method": {"name": "r²SCAN+rVV10", "program": "dft", "known_error": "In our tests on 74 crystals, 83 quadrupole couplings of various elements lay typically 10% from the measured ones, and within 25% four times in five, though small ones can be far off."}, "notes": ["The gradients are for atoms at rest. Vzz is the tensor's principal value of largest size. A coupling is the size of eQVzz/h, for the isotope's tabulated quadrupole moment Q (Stone, IAEA, INDC(NDS)-0833, 2021, and for Bi arXiv:2503.19488). A site's number counts its element's sites in the structure's order. The gradients are calculated with harder PAW data than usual, which can change the gradients at elements other than Bi by about a tenth.", "Spin–orbit coupling is left out, which can move the gradients at and beside In and Bi. In our tests it moved some heavy elements' by next to nothing, and Bi's in Bi₂Se₃ by over half."], "caution": "Some of these results are doubtful; see the notes after them.", "values": {"sites": {"Sr1": {"Vzz_1e21_V_per_m2": 1.51, "asymmetry": 0.0, "isotope": "87Sr", "quadrupole_coupling_size_MHz": 11.2, "highest_NQR_line_MHz": 1.86}, "Sr2": {"Vzz_1e21_V_per_m2": 2.37, "asymmetry": 0.96, "isotope": "87Sr", "quadrupole_coupling_size_MHz": 17.4, "highest_NQR_line_MHz": 2.68}, "In": {"Vzz_1e21_V_per_m2": 11.9, "asymmetry": 0.33, "isotope": "115In", "quadrupole_coupling_size_MHz": 222, "highest_NQR_line_MHz": 36.6}, "Bi1": {"Vzz_1e21_V_per_m2": 46.3, "asymmetry": 0.0, "Vzz_axis": "along c (towards a neighbouring Sr)", "isotope": "209Bi", "quadrupole_coupling_size_MHz": 472, "highest_NQR_line_MHz": 78.7}, "Bi2": {"Vzz_1e21_V_per_m2": 52.8, "asymmetry": 0.51, "Vzz_axis": "at 20° to its shortest bond (to In)", "isotope": "209Bi", "quadrupole_coupling_size_MHz": 538, "highest_NQR_line_MHz": 87.8}}}, "structure": {"cell": {"a": 10.284, "c": 8.8}, "sites": [["Sr", "2a", 0, 0, 0], ["Sr", "8c", 0.1061, 0.3058, 0.3261], ["In", "8c", 0.0732, 0.8124, 0.6711], ["Bi", "2a", 0, 0, 0.3744], ["Bi", "8c", 0.0995, 0.6876, 0.0028]], "relaxed_in": "r²SCAN+rVV10", "starting_structure": "a guess, made by putting other elements into another crystal's structure, and relaxing or resizing it with learned potentials"}, "ground_state": {"method": "r²SCAN+rVV10", "program": "dft", "energy_above_hull_meV_per_atom": 33, "magnetic_order": "none"}, "notes_on_the_results": {"notes": ["By Löwdin's projections, Bi1's p orbital along the axis of Vzz holds 1.07 electrons, and the two across it 1.28 each on average; Bi2's p orbital along the axis of Vzz holds 1.02 electrons, and the two across it 1.32 each on average. These counts move charge from anions to cations, so they compare only between sites with like neighbours, and to about 0.03 electron. In our tests such counts followed large changes of a gradient, but not always those of about 10%.", "At Sr1, Sr2 and In, a coarser mesh of k-points may change the gradient by up to a quarter, or by 0.04 × 10²¹ V/m² where it is small.", "Where the asymmetry is near 1, Vzz's sign and axis say little.", "The remaining notes are on the crystal's structure and ground state.", "Spin–orbit coupling takes the ground state's density of states at the Fermi level from 0.63 to 0.43 per eV per atom. So large a change may come from a sharp peak, and is then unreliable."]}, "run_times": {"this_property": ["r²SCAN+rVV10 single point with electric field gradients, 2 runs (28 atoms, 800 eV cutoff): 2.8 min (54 k-points) and 7.9 min (108 k-points) on 16 vCPUs (Intel Xeon).", "r²SCAN+rVV10 single point (28 atoms, 96 k-points): 1.9 min on 16 vCPUs (Intel Xeon).", "Together these used 3.4 vCPU-hours."]}}